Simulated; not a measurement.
{"material": "amorphous Si₀.₆Ta₀.₄O₁.₈₉N₀.₂₁ on GaN", "family": "amorphous insulators on GaN and silicon carbide", "design": {"channel": "GaN", "host": "Si", "guest": "Ta", "share": 0.4, "nitrogen": 0.1}, "what": "one cell of amorphous Si₀.₆Ta₀.₄O₁.₈₉N₀.₂₁", "formula": "Ta14N8O65Si21", "method": "Quenched from the melt with the learned potential PET-MAD, which also gave the vibrations, and relaxed with its cell in r²SCAN (our DFT code). The gap with vibrations is from one snapshot, so its difference from the gap at rest is noisy. A gap is at Γ. It passes over one filled level for every 20 anions, and up to as many empty ones that are spread over fewer than ten atoms. The optical permittivity is from r²SCAN in VASP.", "check_against_measurements": {"summary": "Barriers for holes were compared with 18 photoemission values from three groups, mostly of simple oxides on GaN. A change of insulator within one group's values was 0.63 eV off, against 1.03 eV for predicting no change, but among the metal oxides alone it was hardly better than predicting no change. Barriers for electrons failed the same check (1.6 eV off, no better than no change), and oxynitrides, the interface's own dipole and the other properties are unchecked.", "properties": {"barrier for holes": {"bar": "missed, with an error in a change of 0.63 eV, where 0.5 was allowed and predicting no change gives 1.03", "least_change_taken_as_resolved": "0.65 eV"}}, "failed": {"barrier for electrons": "an error in a change of 1.63 eV, against a bar of 0.50 and 1.60 for predicting no change"}}, "known_limit": "Against 12 measured cases on GaN and SiC, ten of this method's conduction edges were within about 0.8 eV, as often high as low. MgO's was about 3 eV too low, and that of an oxide of Al and Ti 1.5 eV too high. So a change in the barrier for electrons between insulators was no better than predicting none.", "caveats": ["By our own rule, a cell is partly crystallised if its cations' strongest Bragg peak is over half a perfect crystal's. Glassy ones have 0.15 to 0.4 of it, and some lie between.", "The hybrid's gaps of these glasses can miss those of real films by about 2 eV either way. Silica's is 9.9 eV against a measured 8.9 (Afanas'ev and Stesmans, 2000), and MgO's barriers on GaN are 2.3 eV for holes and 0.1 for electrons, against a measured 1.2 and 2.8 (Supardan and colleagues, 2019)."], "quench_ps": 13.8, "partly_crystallised": false, "density_g_cm3": 4.23, "optical_permittivity_zz": 2.831, "gap_ev": {"r2scan": 3.836, "hse06": 4.579, "dielectric_dependent_pbe0": 6.242, "dielectric_dependent_pbe0_with_vibrations": 5.96}, "cations": {"Si": {"anions_around": 4.0, "median_bond_angstrom": 1.632}, "Ta": {"anions_around": 5.214, "median_bond_angstrom": 1.937}}, "largest_force_left_ev_angstrom": 0.042, "structure_from_learned_potential": {"lattice_angstrom": [[11.872, 0.0, 0.0], [0.0, 11.872, 0.0], [0.0, 0.0, 11.872]], "sites_fractional": [["Ta", 0.852, 0.6142, 0.8029], ["O", 0.2706, 0.0359, 0.1952], ["N", 0.5266, 0.1564, 0.9853], ["Ta", 0.8795, 0.8094, 0.057], ["Si", 0.4402, 0.8654, 0.4912], ["Ta", 0.9211, 0.2445, 0.5438], ["O", 0.9898, 0.4346, 0.1299], ["Si", 0.1051, 0.4616, 0.2057], ["Si", 0.5554, 0.3694, 0.5413], ["O", 0.2245, 0.0554, 0.401], ["Si", 0.014, 0.4976, 0.6157], ["N", 0.5402, 0.487, 0.9132], ["O", 0.0248, 0.0623, 0.2981], ["Si", 0.7483, 0.1979, 0.8895], ["Si", 0.5111, 0.1798, 0.8439], ["Si", 0.6033, 0.5807, 0.0045], ["O", 0.031, 0.8103, 0.9908], ["O", 0.1622, 0.7112, 0.3993], ["Si", 0.4929, 0.9762, 0.6961], ["O", 0.6094, 0.0385, 0.1812], ["O", 0.0501, 0.5656, 0.276], ["O", 0.964, 0.118, 0.6628], ["O", 0.6072, 0.0263, 0.6342], ["Ta", 0.2015, 0.0836, 0.0659], ["O", 0.872, 0.1158, 0.1341], ["O", 0.9552, 0.0008, 0.9607], ["Si", 0.4289, 0.2246, 0.0658], ["O", 0.4, 0.9344, 0.607], ["O", 0.9777, 0.8034, 0.6085], ["N", 0.5102, 0.9079, 0.9764], ["N", 0.8551, 0.3129, 0.4206], ["O", 0.0466, 0.9798, 0.5071], ["O", 0.7772, 0.7581, 0.5231], ["O", 0.8824, 0.6842, 0.1531], ["Ta", 0.6961, 0.8345, 0.6333], ["O", 0.8465, 0.7255, 0.9192], ["O", 0.3057, 0.1785, 0.008], ["O", 0.4014, 0.4373, 0.2568], ["O", 0.1804, 0.9684, 0.9623], ["Si", 0.3183, 0.6494, 0.8649], ["O", 0.2113, 0.5095, 0.1339], ["O", 0.334, 0.2321, 0.3909], ["N", 0.6494, 0.205, 0.775], ["O", 0.3658, 0.5499, 0.7846], ["Ta", 0.3671, 0.5568, 0.1504], ["O", 0.1706, 0.378, 0.2957], ["O", 0.9206, 0.9079, 0.1843], ["O", 0.3398, 0.6697, 0.2588], ["O", 0.555, 0.8642, 0.7591], ["Si", 0.2929, 0.6727, 0.3912], ["O", 0.4504, 0.0723, 0.7807], ["O", 0.9891, 0.5464, 0.8642], ["Si", 0.939, 0.1262, 0.0144], ["O", 0.4027, 0.361, 0.0465], ["O", 0.7778, 0.4786, 0.2788], ["Ta", 0.6603, 0.1239, 0.299], ["N", 0.4508, 0.3059, 0.8149], ["O", 0.5693, 0.8329, 0.5258], ["O", 0.2067, 0.4334, 0.8907], ["O", 0.4157, 0.9441, 0.3824], ["N", 0.7352, 0.5405, 0.0449], ["O", 0.183, 0.6537, 0.8526], ["Si", 0.7455, 0.371, 0.3593], ["O", 0.2869, 0.5426, 0.4295], ["O", 0.7996, 0.047, 0.3285], ["O", 0.9611, 0.3716, 0.6299], ["O", 0.7745, 0.172, 0.5821], ["O", 0.5621, 0.2342, 0.569], ["Si", 0.0602, 0.6193, 0.3989], ["Ta", 0.6241, 0.3955, 0.8145], ["Si", 0.906, 0.03, 0.2399], ["Ta", 0.8495, 0.5281, 0.1471], ["O", 0.0592, 0.9234, 0.7827], ["O", 0.7396, 0.8855, 0.0519], ["Si", 0.092, 0.0742, 0.4192], ["Ta", 0.366, 0.0911, 0.3268], ["O", 0.0572, 0.1954, 0.4708], ["Si", 0.9032, 0.7089, 0.55], ["O", 0.0664, 0.5187, 0.4914], ["Si", 0.0589, 0.9193, 0.9171], ["O", 0.7548, 0.4943, 0.8072], ["O", 0.8841, 0.2058, 0.9187], ["O", 0.9441, 0.683, 0.4231], ["Si", 0.5119, 0.8028, 0.8858], ["O", 0.5896, 0.7, 0.931], ["O", 0.6867, 0.2755, 0.2707], ["Si", 0.1238, 0.5285, 0.8333], ["O", 0.4289, 0.1813, 0.1946], ["N", 0.9125, 0.5979, 0.6438], ["O", 0.6435, 0.4065, 0.4432], ["O", 0.1207, 0.5027, 0.6995], ["O", 0.8123, 0.94, 0.6616], ["O", 0.0664, 0.1654, 0.0528], ["O", 0.7345, 0.7213, 0.7318], ["Ta", 0.377, 0.4248, 0.8908], ["O", 0.3707, 0.7499, 0.4703], ["O", 0.5919, 0.4292, 0.6586], ["O", 0.7272, 0.067, 0.9226], ["Ta", 0.9748, 0.9632, 0.6503], ["Ta", 0.3174, 0.3922, 0.3786], ["Si", 0.6538, 0.1593, 0.6355], ["O", 0.3477, 0.5966, 0.9906], ["O", 0.3842, 0.7662, 0.8492], ["O", 0.5348, 0.1148, 0.3845], ["O", 0.5228, 0.5871, 0.1174], ["O", 0.7032, 0.3157, 0.9385], ["O", 0.431, 0.3964, 0.4962], ["Ta", 0.6215, 0.0002, 0.0253]]}, "structure_after_r2scan": {"lattice_angstrom": [[11.641, 0.161, -0.46], [0.161, 12.138, 0.337], [-0.46, 0.337, 11.907]], "sites_fractional": [["Ta", 0.8556, 0.6112, 0.8139], ["O", 0.2721, 0.0514, 0.1986], ["N", 0.5331, 0.1457, 0.9737], ["Ta", 0.8844, 0.8017, 0.0657], ["Si", 0.4294, 0.8678, 0.4953], ["Ta", 0.9226, 0.2377, 0.5542], ["O", 0.9867, 0.449, 0.1267], ["Si", 0.1006, 0.478, 0.2085], ["Si", 0.5564, 0.3661, 0.5369], ["O", 0.2334, 0.084, 0.4055], ["Si", 0.0141, 0.4941, 0.6252], ["N", 0.5444, 0.4806, 0.9147], ["O", 0.0244, 0.0561, 0.305], ["Si", 0.7437, 0.1873, 0.8889], ["Si", 0.5045, 0.1823, 0.8334], ["Si", 0.5934, 0.5818, 0.0016], ["O", 0.0417, 0.8077, 0.0145], ["O", 0.1492, 0.7111, 0.3907], ["Si", 0.4917, 0.9839, 0.6914], ["O", 0.6139, 0.008, 0.1718], ["O", 0.0315, 0.5573, 0.2894], ["O", 0.9849, 0.0995, 0.6607], ["O", 0.6114, 0.0296, 0.6395], ["Ta", 0.2124, 0.0794, 0.0539], ["O", 0.8852, 0.1148, 0.1179], ["O", 0.9678, 0.9973, 0.9548], ["Si", 0.4451, 0.2097, 0.0574], ["O", 0.3948, 0.9454, 0.599], ["O", 0.9881, 0.7981, 0.5982], ["N", 0.498, 0.9027, 0.9707], ["N", 0.8308, 0.2854, 0.4295], ["O", 0.0768, 0.9758, 0.5157], ["O", 0.7729, 0.7623, 0.5289], ["O", 0.8727, 0.685, 0.171], ["Ta", 0.7014, 0.8406, 0.6348], ["O", 0.8654, 0.7126, 0.9303], ["O", 0.3163, 0.1714, 0.9992], ["O", 0.3989, 0.4632, 0.2462], ["O", 0.1942, 0.956, 0.9694], ["Si", 0.3023, 0.6682, 0.8671], ["O", 0.1982, 0.5461, 0.1457], ["O", 0.3614, 0.2476, 0.3561], ["N", 0.6395, 0.2067, 0.775], ["O", 0.359, 0.5632, 0.8129], ["Ta", 0.3545, 0.5995, 0.1525], ["O", 0.1723, 0.3853, 0.2921], ["O", 0.9154, 0.909, 0.1835], ["O", 0.3387, 0.702, 0.2639], ["O", 0.552, 0.8712, 0.7608], ["Si", 0.2863, 0.6826, 0.3901], ["O", 0.4454, 0.0816, 0.7641], ["O", 0.9917, 0.5312, 0.8769], ["Si", 0.9469, 0.1189, 0.0006], ["O", 0.4213, 0.3419, 0.0441], ["O", 0.7761, 0.4627, 0.2825], ["Ta", 0.6408, 0.121, 0.2744], ["N", 0.4439, 0.3115, 0.8091], ["O", 0.5631, 0.8361, 0.5334], ["O", 0.218, 0.4423, 0.9217], ["O", 0.4062, 0.9437, 0.3804], ["N", 0.7309, 0.5472, 0.0498], ["O", 0.1649, 0.6547, 0.8411], ["Si", 0.7266, 0.3567, 0.3535], ["O", 0.2916, 0.551, 0.4138], ["O", 0.7946, 0.0582, 0.3051], ["O", 0.9597, 0.3719, 0.6202], ["O", 0.788, 0.1749, 0.6247], ["O", 0.5682, 0.2317, 0.5561], ["Si", 0.0515, 0.6189, 0.4057], ["Ta", 0.6297, 0.3954, 0.817], ["Si", 0.9057, 0.0303, 0.2326], ["Ta", 0.8459, 0.5305, 0.1612], ["O", 0.0649, 0.8983, 0.7941], ["O", 0.7392, 0.8675, 0.0316], ["Si", 0.097, 0.0775, 0.4255], ["Ta", 0.3705, 0.0956, 0.3286], ["O", 0.0517, 0.1913, 0.4728], ["Si", 0.9026, 0.7069, 0.5536], ["O", 0.0745, 0.5268, 0.5094], ["Si", 0.0682, 0.9074, 0.928], ["O", 0.752, 0.4973, 0.8159], ["O", 0.8843, 0.1966, 0.8989], ["O", 0.9302, 0.6763, 0.4274], ["Si", 0.4966, 0.8074, 0.8767], ["O", 0.572, 0.6969, 0.9209], ["O", 0.6658, 0.2741, 0.2596], ["Si", 0.1258, 0.5244, 0.846], ["O", 0.4654, 0.1615, 0.1887], ["N", 0.9151, 0.5975, 0.6542], ["O", 0.6276, 0.4043, 0.4299], ["O", 0.1205, 0.4804, 0.7203], ["O", 0.8266, 0.9362, 0.6509], ["O", 0.0763, 0.1635, 0.0353], ["O", 0.7421, 0.728, 0.7402], ["Ta", 0.3858, 0.42, 0.897], ["O", 0.3571, 0.7564, 0.4793], ["O", 0.6016, 0.4187, 0.6539], ["O", 0.7308, 0.0592, 0.9262], ["Ta", 0.9938, 0.9492, 0.6488], ["Ta", 0.3266, 0.4032, 0.3653], ["Si", 0.657, 0.1599, 0.6419], ["O", 0.3203, 0.6643, 0.0053], ["O", 0.3664, 0.7782, 0.8254], ["O", 0.5467, 0.0952, 0.3861], ["O", 0.51, 0.5886, 0.1069], ["O", 0.7079, 0.3041, 0.94], ["O", 0.4222, 0.3943, 0.5046], ["Ta", 0.6192, 0.9853, 0.0184]]}, "run_times": ["r²SCAN and HSE06 on the channel's crystal in our DFT code (4 atoms): 11 s on 16 vCPUs (Intel Xeon).", "melt, quench and vibrations of the glass with PET-MAD, 6 runs (108 atoms): 1,920 to 2,164 s each on 4 vCPUs (AMD EPYC).", "r²SCAN relaxation of the glass in our DFT code, 6 runs (108 atoms): 183 to 544 s each on 16 vCPUs (AMD EPYC, Intel Xeon).", "levels of the glass in our DFT code, once with HSE06 and twice with dielectric-dependent PBE0, 6 runs (108 atoms): 189 to 518 s each on 16 vCPUs (AMD EPYC, Intel Xeon).", "melt and quench of the insulator on the channel with PET-MAD, 10 runs (291 atoms): 767 to 2,018 s each on 16 vCPUs (AMD EPYC, Intel Xeon).", "r²SCAN relaxation of the stack in our DFT code, 10 runs (381 atoms): 426 to 1,284 s each on 16 vCPUs (AMD EPYC, Intel Xeon)."]}